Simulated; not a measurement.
{"formula": "GaAlAs2", "space_group": "I-42d", "property": "Pockels effect", "method": {"name": "r²SCAN perturbation theory for χ⁽²⁾, the Raman tensors, the Born charges and the vibrations at Γ, in a clamped cell at 0 K and at low optical frequency", "program": "The DFT code, with our own scripts for combining those by Veithen, Gonze and Ghosez's formula", "known_error": "In our tests on ten bulk crystals with gaps over 1.5 eV in r²SCAN, a main entry was typically 16% from the measured one and 0.6 to 1.3 times it, but three or four times off against films of AlN and GaN, and other entries were rougher."}, "notes": ["r is in Voigt's notation, with x, y and z along a, b and c. Symmetry gives the entries that aren't listed, and all change sign in the inverted crystal.", "Each largest value is over all polarisations of the light and directions of the field. The field's sense, which isn't given, is the one that makes r positive, and its parts' signs follow that.", "A field E changes the refractive index n by −n³rE/2.", "The remaining notes are on the crystal's structure and ground state.", "The gap in r²SCAN is typically 20 to 30% too narrow, by our tests."], "structure": {"cell": {"a": 5.672, "c": 11.349}, "sites": [["Ga", "4a", 0, 0, 0], ["Al", "4b", 0, 0, 0.5], ["As", "8d", 0.2501, 0.25, 0.125]], "relaxed_in": "r²SCAN", "starting_structure": "a calculated one from the Alexandria database"}, "values": {"largest_r_pm_per_V": 1.89, "largest_n3r_pm_per_V": 56.8, "largest_n3r_over_the_permittivity_along_the_field_pm_per_V": 4.87, "of_the_largest_r": {"light_polarised": "at θ = 55° from z and φ = 45° from x", "field": "at θ = 54° from z and φ = 45° from x", "electrons_part_pm_per_V": 2.68, "ions_part_pm_per_V": -0.78, "clamped_permittivity_along_the_field": 11.7, "vibrations_that_give_most": [{"frequency_cm-1": 355, "part_pm_per_V": -0.29, "kinetic_energy": "77% on Al and 22% on As"}, {"frequency_cm-1": 248, "part_pm_per_V": -0.18, "kinetic_energy": "53% on As and 47% on Ga"}, {"frequency_cm-1": 257, "part_pm_per_V": -0.17, "kinetic_energy": "59% on As and 41% on Ga"}]}, "r_pm_per_V": {"r63": -1.65, "r41": -1.64}, "electrons_parts_pm_per_V": {"r63": -2.32, "r41": -2.32}, "ions_parts_pm_per_V": {"r63": 0.67, "r41": 0.69}, "refractive_indices_for_light_polarised": {"across c": 3.107, "along c": 3.106}}, "ground_state": {"method": "r²SCAN", "program": "dft", "energy_above_hull_meV_per_atom": 4, "magnetic_order": "none"}, "notes_on_the_results": {"notes": ["The electrons' response keeps r²SCAN's own gap, which is about 1.8 eV on its k-mesh, though a mesh can miss the band edges. The cell is clamped, as above its acoustic resonances, so the part that a piezoelectric strain adds is left out.", "The product n³r is largest for about the same light and field as r.", "The ratio of n³r to the clamped permittivity along the field is largest for about the same light and field as r."]}, "run_times": {"this_property": ["r²SCAN DFPT Raman tensors and χ⁽²⁾ with their ground state (8 atoms, 4×4×4 k-mesh, 11×11×11 k-mesh for the density and further k-points of its own for the field's response): 4.2 min on 16 vCPUs (AMD EPYC).", "r²SCAN DFPT Γ-point phonons, permittivity and Born charges with their ground state (8 atoms, 75 k-points, 7×7×7 k-mesh for the density and further k-points of its own for the field's response): 45 s on 16 vCPUs (AMD EPYC).", "Together these used 78 vCPU-minutes."]}}